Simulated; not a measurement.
{"formula": "Sr2Pt4AuSn3", "space_group": "P-4m2", "property": "plasma frequency and Fermi velocity", "method": {"name": "r²SCAN", "program": "The DFT code and BoltzTraP2 26.3.1", "known_error": "In our tests on 28 metals, its plasma frequencies missed the measured ones by 13% in the median and were mostly too high, most of all in the magnets Fe and FeSn, at 1.7 and 2.6 times the measured."}, "notes": ["BoltzTraP2 interpolated the bands from 228 irreducible k-points. The sums over the Fermi surface are at 300 K, without spin–orbit coupling. The plasma frequency is Drude's, unscreened. All electrons are taken to have one mean free path λ, which isn't calculated. Correlations that make electrons heavier are left out."], "structure": {"cell": {"a": 4.578, "c": 10.87}, "sites": [["Sr", "2g", 0, 0.5, 0.2547], ["Pt", "1a", 0, 0, 0], ["Pt", "1b", 0.5, 0.5, 0], ["Pt", "2g", 0, 0.5, 0.6359], ["Au", "1c", 0.5, 0.5, 0.5], ["Sn", "1d", 0, 0, 0.5], ["Sn", "2g", 0, 0.5, 0.8751]], "relaxed_in": "r²SCAN", "starting_structure": "a calculated one from the Alexandria database"}, "values": {"plasma_frequency_eV": 4.71, "rms_fermi_velocity_1e5_m_per_s": 6.63, "resistivity_times_mean_free_path_1e-16_ohm_m2": 15.0, "lowest_plasma_frequency_eV": 3.47, "highest_plasma_frequency_eV": 5.22, "resistivity_times_mean_free_path_along_best_axis_1e-16_ohm_m2": 12.2, "resistivity_times_mean_free_path_along_worst_axis_1e-16_ohm_m2": 28.4}, "ground_state": {"method": "r²SCAN", "program": "dft", "energy_above_hull_meV_per_atom": 46, "magnetic_order": "none"}, "notes_on_the_results": {"notes": ["The plasma frequency is 5.22 eV in the ab plane and 3.47 along c, with a root mean square of 4.71. On their own k-mesh, these sums have 0.44 states per eV and atom at the Fermi level.", "The resistivity times λ is 12.2 × 10⁻¹⁶ Ω m² in the ab plane and 28.4 along c, with a harmonic mean of 15.0."]}, "run_times": {"this_property": ["r²SCAN single point with band energies (10 atoms, 196 k-points, bands at 40 k-points): 32 s on 4 vCPUs (AMD EPYC).", "r²SCAN single point with band energies, 4 runs (10 atoms, 196 k-points): from 17 s (bands at 105 k-points) to 41 s (bands at 320 k-points) on 16 vCPUs (AMD EPYC), summing to 2.1 min.", "BoltzTraP2, band interpolation and Boltzmann transport, 3 runs (10 atoms): from 7 s (7 bands, 40 irreducible k-points) to 9 s (8 bands, 228 irreducible k-points) on 4 vCPUs (AMD EPYC), summing to 23 s.", "Together these used 37 vCPU-minutes."]}}